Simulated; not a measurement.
{"formula": "Mn3Ni", "space_group": "Pmmn", "property": "orbital make-up of the electronic states", "method": {"name": "r²SCAN, with Löwdin's projections of the states", "program": "our DFT code", "known_error": "In our tests on 61 crystals, our DFT code and VASP agreed within 0.05 eV on a centre and 1 point on a share nine times in ten, but another choice of orbitals often changes a share by 10 to 60% of itself, and typically moves a centre by 0.1 eV, or by 0.3 for an early metal's d and 0.7 for a metal's p."}, "notes": ["Our DFT code projects the states on free atoms' orbitals, made orthogonal by Löwdin's method, and our own script averages over energy, so counts and shares are approximate.", "A shell's centre is the mean energy of the middle 80% of its filled states, over all its element's atoms, and its marks are the means around their 10% and 90% points. Its count includes its share of the bonds, so a formally empty shell has one too.", "Energies are from the Fermi level, and states are counted down to −12 eV. A shell may have gaps between its marks, so its centre is a mean and needn't be a level. Weight in a distant band can pull a mark far out, and the centre too.", "Densities of states are of both spins, and are converged to about 5%, except beside narrow peaks and in dips. Those at the Fermi level are averaged over about 0.1 eV, so beside a steep edge they take in its tail.", "The rest of the states lies in shells that aren't named, such as most elements' outer s, or in no orbital, as between the atoms. Most metals' empty p shells aren't projected on, so their neighbours' counts and shares take in part of that weight.", "The remaining notes are on the crystal's structure and ground state.", "r²SCAN can give a metal moments that are too large, or that the real one lacks, and can choose the wrong order.", "r²SCAN's large moments on Mn made several metals' volumes over 5% too large in our tests."], "caution": "The crystal's structure or ground state is in some doubt; see the notes after the results.", "structure": {"origin_choice": 2, "cell": {"a": 3.551, "b": 7.387, "c": 3.987}, "sites": [["Mn", "2a", 0.25, 0.25, 0.2248], ["Mn", "4e", 0.25, 0.4956, 0.7369], ["Ni", "2b", 0.25, 0.75, 0.2614]], "relaxed_in": "r²SCAN", "starting_structure": "a calculated one from the Alexandria database"}, "values": {"filled_shells": {"Mn 3d": {"electrons_per_atom": 5.6, "centre_eV": -3.3, "lower_mark_eV": -4.7, "upper_mark_eV": -1.3}, "Ni 3d": {"electrons_per_atom": 8.9, "centre_eV": -2.14, "lower_mark_eV": -3.9, "upper_mark_eV": -1.2}}, "states_at_the_fermi_level_per_eV_per_atom": 0.29, "mean_states_per_eV_per_atom_in_ranges_from_the_fermi_level": {"−1.5 to 0 eV": 0.77, "−0.3 to 0 eV": 0.29, "0 to 0.3 eV": 0.49, "0 to 1.5 eV": 1.0}, "shares_at_the_fermi_level_percent": {"Mn 3d": 59, "Ni 3d": 14, "the rest": 27}, "states_at_the_fermi_level_per_eV_per_atom_of_its_element": {"Mn 3d": 0.22, "Ni 3d": 0.16}}, "ground_state": {"method": "r²SCAN", "program": "our DFT code", "energy_above_hull_meV_per_atom": 1, "magnetic_order": "antiferromagnetic"}, "notes_on_the_results": {"notes": ["Within 1.5 eV of the Fermi level the density of states, per eV and atom and averaged over about 0.1 eV, is highest (1.56) at the lower end of that range. Within 1.5 eV of the Fermi level it is lowest (0.28) at −0.05 eV.", "The remaining notes are on the crystal's structure and ground state.", "The crystal's relaxation moved far from the starting structure."]}, "run_times": {"this_property": ["Our DFT code, r²SCAN single point with density of states (16 atoms, 250 k-points, 1,539-point k-mesh for the density of states, spin-polarised): 75 s on 16 vCPUs (AMD EPYC)."]}}